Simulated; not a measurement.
{"property": "capture of carriers at a defect's level", "host": "α-quartz SiO₂", "formula": "SiO2", "space_group": "P3_221", "defect": "Ge on a site of Si next to a vacancy of Si", "symbol": "Ge_Si–v_Si", "level": "(-1/-2)", "method": "Every value is calculated by DFT, and not measured, in our plane-wave PAW DFT code. Each is under its method's name: the screened hybrid HSE06; DD-r²SCAN, which is r²SCAN with a share of 1/ε∞ = 0.417 of unscreened exact exchange; the middle-range hybrid HISS; or plain r²SCAN, whose gap is too narrow. The cell has 144 sites, on r²SCAN's lattice, with one mean-value k-point and smooth cutoffs centred on 510 eV (HSE06 and HISS) and 540 eV (DD-r²SCAN and r²SCAN). Each charge's start came from a search of many sites, shapes and spins in r²SCAN and HSE06, on an earlier build. HSE06 relaxed those starts. To find two states that a downhill path joins, one charge's structure is then given the other charge and relaxed. Each method relaxed both states at those spins, and followed each along the line through the minima, with closed shells kept unpolarised. Lower electronic states were searched for at both minima's structures, and not at the other points. The points take a looser SCF tolerance than the default, which moved a test's energy by under 0.2 meV. Where the carrier leaves its orbital on the defect, the difference of the two curves is extended as a straight line. Levels have Kumagai and Oba's correction (Phys. Rev. B 89, 195205), and count from that method's own band edges. The ions beyond the cell are added, as a second vibration that a point charge displaces, to the relaxation energies, Huang–Rhys factors, light, barriers and cross-sections. Cross-sections follow Alkauskas, Yan and Van de Walle (Phys. Rev. B 90, 075202), on each method's anharmonic curves. All take HSE06's electron–phonon coupling with the bands within 26 meV of the edge, uncorrected for the cell's charge, and a point charge's Sommerfeld factor at HSE06's harmonic mean mass. That analysis is by our own code. There is no spin–orbit coupling, dispersion term, vibrational entropy or narrowing of the gap by vibrations.", "lab_check": {"result": "This kind missed most of the marks that were set before it was compared with measurements. Only its levels passed. The figures are HSE06's, mostly for Si, Ge and GaN, and no gate oxide or silicon nitride was checked.", "levels": "Passed in HSE06 and DD-r²SCAN, and missed in the other two. 55 of 57 were found, and missed by 0.13 eV on average (10% of the gap), and by up to 0.67. DD-r²SCAN's missed by 0.13, HISS's by 0.18 and r²SCAN's by 0.28. Differences within a host missed by 0.14 eV, which is 90% of their mean size, though those over 0.2 eV had the right sign in 93% of pairs. The only three in oxides (Ga₂O₃ and ZnO) were all about 0.4 eV too shallow (34 to 71% of their depth). HSE06's gaps of GaN and AlN are 8% too narrow, and the other hybrids' 5 to 16% too wide. Oxides' gaps may be further off.", "relaxation_energies": "Missed. 20 were too large by 0.17 eV on average (53% of the measured mean), as an offset and not a factor, and the other hybrids' were larger still. In GaN about 0.07 eV of that comes from how the measured ones are defined. Changes within a host were good to 28%, and those over 0.1 eV had the right sign in 96% of pairs. Ten phonon energies were 37% too low, largely as they leave out the ions beyond the cell.", "light": "Missed. All 16 energies were too low, by 0.45 eV on average (17%; DD-r²SCAN's missed by 12% and HISS's by 11%) and by up to 1.3 in ZnO, though changes over 0.2 eV within a host all had the right sign. Ten widths in GaN were within 11% on average, but their order was unreliable.", "cross_sections": "Missed badly. 30 of 44 got a value. The 16 that release under three times their relaxation energy were off by a median factor of 10, and by up to 10⁵. The other 14 were off by a median factor of about 6,000, and by up to 10¹⁰ or more, nearly all too low, as were all 7 at attractive centres.", "barriers": "Missed. The cross-sections' own had a value for only 11, which missed by 0.02 eV on average, or as much as their size. Of the 16 classical barriers on the curves, 8 were under 0.1 eV, and the rest were 0.12 to 2.3 eV. So a high barrier or a small cross-section here doesn't show that the real capture is slow."}, "known_error": "A random sample, of 69 levels of 25 defects, was repeated in HSE06 in a cell about twice as large, at one k-point. In gaps over 2 eV the levels moved by 0.3% of the gap on average, the relaxation energies by 1.5% of their mean and the barriers by 5% of theirs. In narrower gaps those were 1.3%, 7% and 27%, the last mostly in a few cases. Cross-sections typically moved under twofold, but at worst by over 10⁵ (in Ge). By the later, fuller set of those repeats, about one in nine distances between the minima, and one in seven Huang–Rhys factors, moved by 10% or more. Searching 26 crossings in all coordinates changed their barriers by about 20% of their mean, and lowered 5 by over 0.1 eV. In a small cell, VASP's HSE06 repeated 172 sums of the two relaxation energies to 0.3% of their mean in the wider gaps, and to 0.5% in the narrower. In one more it ended in another electronic state, and was 55% higher. A barrier that rests on an extended curve is rough. Searching 61 defects again, with three times the random moves, found a lower state at 7 of their 183 stable charges (4%).", "definitions": "Q is the mass-weighted distance along the straight line from the higher charge's minimum (x = 0) to the lower's (x = 1). A charge's relaxation energy is its energy at the other's structure above its own minimum. Its phonon energy is from the cell's curvature along Q about that minimum, and its Huang–Rhys factor counts the phonons in its relaxation. A barrier on the curves is the least classical energy at which the two states meet, with the carrier at its band's edge. Tunnelling or a crossing off the line can make a real activation energy far lower, and a repulsive centre's field adds to it. Marcus's is (released − λ)²/4λ, for the mean relaxation energy λ, where the two are within twofold. A capture is inverted if it releases more than the final charge's relaxation energy. Light's energies are vertical ones, between the level and that band's edge. They're given where they lie in the gap and both charges keep the carrier on the defect, and don't show that it glows. A width is at half height, for a Gaussian. It takes one vibration along the line for all those in the cell, and so is narrower than they would give wherever soft and stiff ones both take part. A cross-section is for direct capture by many phonons alone, into one final structure, and is the coefficient over √(3kT/m), with the density-of-states mass. It leaves out capture through excited or hydrogen-like states, other vibrations, Auger capture and light, so a real one can be far larger. The carrier is taken to be in its band, though many oxides trap holes by themselves. A host's atom between the sites, with an empty site beside it, has sometimes just swung aside by about 1 Å, with its bonds whole. A small v is a vacancy.", "notes_with_values_in_HSE06_unless_they_name_another_method": ["Some of these results are doubtful; see the notes after them."], "band_gap_eV": {"HSE06": 7.82, "DD-r²SCAN": 10.58, "HISS": 8.97, "r²SCAN": 6.61}, "level_above_valence_band_eV": {"HSE06": 4.2, "DD-r²SCAN": 6.0, "HISS": 4.88, "r²SCAN": 3.29}, "distance_between_the_minima_u½Å": {"HSE06": 4.45, "DD-r²SCAN": 5.38, "HISS": 4.9, "r²SCAN": 4.03}, "longest_move_of_an_atom_Å": {"HSE06": 0.38, "DD-r²SCAN": 0.46, "HISS": 0.42, "r²SCAN": 0.38}, "part_of_each_relaxation_energy_from_ions_beyond_the_cell_eV": 0.33, "states": [{"charge": -1, "net_spin_μB": 1, "structure_in_HSE06": "One O lies between the sites, with 1 Si at 1.60 Å and 1 Ge at 1.93 Å. One O lies between the sites, with 1 O at 1.31 Å. One O lies between the sites, with 2 Si at 1.62 to 1.65 Å. A 4-fold site of Si is empty, 2.72 Å from the O, 3.00 Å from the O and 5.49 Å from the O. A 2-fold site of O is empty, 1.60 Å from the O, 2.91 Å from the O and 1.58 Å from the O. A 2-fold site of O is empty, 3.73 Å from the O, 4.92 Å from the O and 1.10 Å from the O. A 4-fold site of Si is empty, 1.67 Å from the O, 1.68 Å from the O and 3.03 Å from the O.", "relaxation_energy_eV": {"HSE06": 1.71, "DD-r²SCAN": 1.97, "HISS": 1.92, "r²SCAN": 1.31}, "phonon_energy_meV": {"HSE06": 23, "DD-r²SCAN": 20, "HISS": 21, "r²SCAN": 23}, "Huang_Rhys_factor": {"HSE06": 63.0, "DD-r²SCAN": 85.0, "HISS": 77.0, "r²SCAN": 45.0}}, {"charge": -2, "net_spin_μB": 0, "structure_in_HSE06": "One O lies between the sites, with 1 Si at 1.57 Å and 1 Ge at 1.97 Å. One O lies between the sites, with 1 O at 1.45 Å and 1 Ge at 1.90 Å. One O lies between the sites, with 2 Si at 1.61 to 1.65 Å. One Ge lies 0.72 Å from a 2-fold site of O, with 6 O at 1.82 to 2.07 Å. A 4-fold site of Si is empty, 2.84 Å from the O, 2.69 Å from the O and 5.58 Å from the O. A 2-fold site of O is empty, 1.51 Å from the O, 3.05 Å from the O and 1.66 Å from the O. A 2-fold site of O is empty, 3.63 Å from the O, 5.17 Å from the O and 1.01 Å from the O. A 4-fold site of Si is empty, 1.68 Å from the O, 1.71 Å from the O and 3.12 Å from the O.", "relaxation_energy_eV": {"HSE06": 2.08, "DD-r²SCAN": 2.35, "HISS": 2.27, "r²SCAN": 1.88}, "phonon_energy_meV": {"HSE06": 33, "DD-r²SCAN": 33, "HISS": 34, "r²SCAN": 32}, "Huang_Rhys_factor": {"HSE06": 55.0, "DD-r²SCAN": 64.0, "HISS": 60.0, "r²SCAN": 50.0}}], "electron_capture": {"reaction": "Ge_Si–v_Si(-1) + e⁻ → Ge_Si–v_Si(-2)", "centre": "repulsive", "energy_released_eV": {"HSE06": 3.62, "DD-r²SCAN": 4.58, "HISS": 4.09, "r²SCAN": 3.32}, "Marcus's_barrier_eV": {"HSE06": 0.39, "DD-r²SCAN": 0.68, "HISS": 0.48, "r²SCAN": 0.47}, "emitted_light_eV": {"HSE06": 1.54, "DD-r²SCAN": 2.23, "HISS": 1.82, "r²SCAN": 1.44}, "its_width_at_0_K_eV": {"HSE06": 0.67, "DD-r²SCAN": 0.65, "HISS": 0.66, "r²SCAN": 0.66}, "absorbed_light_that_frees_the_carrier_eV": {"HSE06": 5.33, "DD-r²SCAN": 6.55, "HISS": 6.0, "r²SCAN": 4.62}, "doubts_on_the_cross_section": "A point charge overstates the repulsion of so heavy or weakly screened a carrier.", "direct_multiphonon_cross_section_at_300_K_cm²": {"HSE06": 3.6e-24, "DD-r²SCAN": "under 1e-24", "HISS": "under 1e-24", "r²SCAN": 6.2e-24}, "in_HSE06": {"coupling_eV_per_u½Å": 0.0027, "coupling_taken_at": "Ge_Si–v_Si(-2)", "Sommerfeld_factor_at_300_K": 3.5e-05, "coefficient_at_300_K_cm³_per_s": 6e-17, "cross_section_cm²": {"150 K": "under 1e-24", "450 K": 6.6e-23}, "its_activation_energy_near_300_K_eV": 0.19}}, "hole_capture": {"reaction": "Ge_Si–v_Si(-2) + h⁺ → Ge_Si–v_Si(-1)", "centre": "attractive", "energy_released_eV": {"HSE06": 4.2, "DD-r²SCAN": 6.0, "HISS": 4.88, "r²SCAN": 3.29}, "barrier_rests_on_an_extended_curve_in": "HSE06, DD-r²SCAN, HISS and r²SCAN", "barrier_on_the_curves_eV": {"DD-r²SCAN": "over 2.5"}, "Marcus's_barrier_eV": {"HSE06": 0.7, "DD-r²SCAN": 1.71, "HISS": 0.93, "r²SCAN": 0.45}, "emitted_light_eV": {"HSE06": 2.49, "DD-r²SCAN": 4.03, "HISS": 2.97, "r²SCAN": 1.98}, "its_width_at_0_K_eV": {"HSE06": 0.6, "DD-r²SCAN": 0.65, "HISS": 0.65, "r²SCAN": 0.53}, "absorbed_light_that_frees_the_carrier_eV": {"HSE06": 6.28, "DD-r²SCAN": 8.35, "HISS": 7.15, "r²SCAN": 5.17}, "no_cross_section": "No usable electron–phonon coupling was obtained."}, "agreement_between_methods": {"the_level_lies": {"in the gap's upper half": "HSE06, DD-r²SCAN and HISS", "in the gap's lower half": "r²SCAN"}, "the_lower_barrier_on_the_curves_is": {"the electron's": "HSE06, DD-r²SCAN, HISS and r²SCAN"}, "the_electron's_capture_is": {"inverted": "HSE06, DD-r²SCAN, HISS and r²SCAN"}, "the_hole's_capture_is": {"inverted": "HSE06, DD-r²SCAN, HISS and r²SCAN"}, "range_of_λ_among_the_hybrids_as_percent_of_its_mean": 13}, "atoms_in_HSE06": {"orbital_that_takes_the_carrier": "By Löwdin's projections at x = 0.5 and one k-point, which can make like atoms differ, it has 66% on O1 (mostly p) and 25% on O5 (mostly p), and 0% on the half of the atoms that is furthest from the defect.", "bonds_and_near_distances_that_change_most_Å_from_-1_to_-2": ["O1–Ge1 2.385 → 1.898", "O4–O3 2.872 → 3.094", "O4–Ge1 1.925 → 2.065", "O1–O5 1.315 → 1.448", "O3–O5 3.053 → 2.930", "O3–O8 2.828 → 2.714", "Si3–O5 1.715 → 1.637", "O8–Ge1 1.768 → 1.822", "O6–Ge1 1.841 → 1.887"], "columns": "atom | place at x = 0, in Å from the defect's middle | move to x = 1, in Å | moments at x = 0 and 1, in μB | Bader charges likewise", "nearest_atoms": ["O1 | -0.48 -1.60 1.13 | 0.28 -0.22 -0.11 | 0.65 0.00 | -0.18 -0.59", "Ge1 | 1.38 -1.63 -0.36 | -0.13 0.05 0.17 | 0.00 0.00 | 2.69 2.68", "O2 | -1.28 2.09 0.14 | -0.02 0.08 -0.02 | 0.00 0.00 | -1.67 -1.68", "O3 | 0.32 -0.07 -0.78 | 0.03 0.13 -0.01 | 0.02 0.00 | -1.53 -1.56", "Si1 | -1.81 3.50 0.74 | 0.01 0.07 0.01 | 0.00 0.00 | 3.35 3.35", "O4 | 0.38 -2.86 -1.45 | 0.00 -0.10 0.00 | 0.00 0.00 | -1.52 -1.55", "O5 | -0.45 -0.72 2.11 | 0.11 -0.01 -0.15 | 0.28 0.00 | -0.66 -0.93", "Si2 | -0.57 1.23 -1.08 | -0.03 0.05 0.00 | 0.00 0.00 | 3.33 3.33", "O6 | 2.15 -3.11 0.42 | 0.06 0.04 0.04 | 0.00 0.00 | -1.55 -1.56", "O7 | 2.09 -0.59 1.02 | 0.10 0.10 0.02 | 0.00 0.00 | -1.52 -1.54", "O8 | 2.61 -1.49 -1.62 | -0.13 0.04 0.10 | 0.00 0.00 | -1.51 -1.52", "O9 | -2.33 4.61 -0.32 | 0.00 0.08 0.03 | 0.00 0.00 | -1.68 -1.68", "Si3 | -2.02 -0.52 2.75 | 0.20 -0.08 -0.14 | 0.02 0.00 | 3.33 3.33"]}, "curves_in_HSE06": {"columns": "x | Q in u½Å | the cell's energy in eV above its own minimum, of Ge_Si–v_Si(-1) | of Ge_Si–v_Si(-2). Brackets mark a point that the curve leaves out, as one charge's electrons are changing their state there or before it, and a dash one that wasn't obtained.", "points": ["-1.53 | -6.83 | 2.597 | 7.372", "-1.11 | -4.95 | 1.392 | 5.682", "-0.72 | -3.18 | 0.589 | 4.144", "-0.33 | -1.47 | 0.130 | 2.784", "0.00 | 0.00 | 0.000 | 1.748", "0.25 | 1.11 | 0.079 | 1.074", "0.50 | 2.23 | 0.326 | 0.525", "0.75 | 3.34 | 0.760 | 0.145", "1.00 | 4.45 | 1.380 | 0.000", "1.25 | 5.57 | (2.040) | 0.185", "1.44 | 6.43 | – | 0.632", "1.64 | 7.29 | – | 1.434", "1.83 | 8.13 | – | 2.635"]}, "host_crystal": {"primitive_cell_Å": ["4.9192 0.0000 0.0000", "-2.4596 4.2602 0.0000", "0.0000 0.0000 5.4160"], "supercell_matrix": [[-2, 1, 0], [-2, -3, 0], [2, 1, 2]], "nearest_image_Å": 13, "means_over_directions_in_r²SCAN": {"optical_permittivity": 2.4, "static_permittivity": 4.5, "mean_longitudinal_optical_phonon_meV": 124}, "masses_of_one_band_and_valley_in_HSE06": {"electron": {"density_of_states": 0.49, "harmonic_mean": 0.49}, "hole": {"density_of_states": 4.2, "harmonic_mean": 3.0}}}, "notes_on_the_results": {"notes_with_values_in_HSE06_unless_they_name_another_method": ["The search for starts, in HSE06 or r²SCAN, met a state well under its own lowest Ge_Si–v_Si(-2), at this charge or another, in which the host had rearranged further or another defect had formed. That state wasn't taken as a start.", "In Ge_Si–v_Si(-2) an atom has taken another's site.", "A level that involves a strongly relaxed state can depend on the cell. "]}, "run_times": ["HSE06 relaxation and search for lower electronic states in our DFT code, 3 runs (143 atoms): 18 to 39 s each on one H100.", "HSE06 in our DFT code: both charges' relaxations, the points of both curves, and the searches for lower electronic states (143 atoms): 126 s on one H100.", "HSE06 relaxation of the perfect supercell, and band edges in the primitive cell, in our DFT code (144 atoms): 15 s on one H200.", "HSE06 electron–phonon couplings with the band edges in our DFT code (143 atoms): 106 s on one H100.", "DD-r²SCAN in our DFT code: both charges' relaxations, the points of both curves, and the searches for lower electronic states (143 atoms): 229 s on one H100.", "DD-r²SCAN relaxation of the perfect supercell, and band edges in the primitive cell, in our DFT code (144 atoms): 14 s on one H200.", "HISS in our DFT code: both charges' relaxations, the points of both curves, and the searches for lower electronic states (143 atoms): 190 s on one H100.", "HISS relaxation of the perfect supercell, and band edges in the primitive cell, in our DFT code (144 atoms): 24 s on one H200.", "r²SCAN in our DFT code: both charges' relaxations, the points of both curves, and the searches for lower electronic states (143 atoms): 562 s on 32 vCPUs (AMD EPYC 9755).", "r²SCAN relaxation of the perfect supercell, and band edges in the primitive cell, in our DFT code (144 atoms): 10 s on 32 vCPUs (AMD EPYC)."]}